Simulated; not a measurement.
{"formula": "Mg2MnMoO6", "space_group": "P1", "property": "electric field gradients and quadrupole couplings", "method": {"name": "r²SCAN+U (U = 1.7 eV on Mn and 2.7 eV on Mo)", "program": "dft", "known_error": "In our tests on 74 crystals, none a known magnet or with a U, 83 quadrupole couplings lay typically 10% from the measured ones, but small ones can be far off, and in four salts with nearly degenerate d orbitals Fe's Mössbauer splittings were mostly 1.6 to 3 times too large."}, "notes": ["The gradients are for atoms at rest. Vzz is the tensor's principal value of largest size. A coupling is the size of eQVzz/h, for the isotope's tabulated quadrupole moment Q (Stone, IAEA, INDC(NDS)-0833, 2021). A site's number counts its element's sites in the structure's order.", "The gradients are those of the magnetic state, whose order, uneven filling of the orbitals or slight distortion can give a site a gradient or an asymmetry that the structure's symmetry forbids. Where it makes a site's atoms differ, the largest is given. An NQR line leaves out the hyperfine field of that order, which would split it.", "The remaining notes are on the crystal's structure and ground state.", "The gap in r²SCAN+U may be too narrow, but a U on Mo or W can also open a gap in a crystal that is really a metal.", "r²SCAN+U can choose the wrong magnetic order, or give one to a crystal that really has none."], "caution": "Some of these results are doubtful; see the notes after them.", "values": {"sites": {"Mg1": {"Vzz_1e21_V_per_m2": 1.05, "asymmetry": 0.26, "isotope": "25Mg", "quadrupole_coupling_size_MHz": 5.03, "highest_NQR_line_MHz": 1.49}, "Mg2": {"Vzz_1e21_V_per_m2": 0.94, "asymmetry": 0.93, "isotope": "25Mg", "quadrupole_coupling_size_MHz": 4.5, "highest_NQR_line_MHz": 1.2}, "Mn": {"Vzz_1e21_V_per_m2": 1.18, "asymmetry": 0.99, "isotope": "55Mn", "quadrupole_coupling_size_MHz": 9.45, "highest_NQR_line_MHz": 2.5}, "Mo": {"Vzz_1e21_V_per_m2": -2.38, "asymmetry": 0.85, "isotope": "95Mo", "quadrupole_coupling_size_MHz": 1.27, "highest_NQR_line_MHz": 0.344}, "O1": {"Vzz_1e21_V_per_m2": 5.06, "asymmetry": 0.71, "isotope": "17O", "quadrupole_coupling_size_MHz": 3.13, "highest_NQR_line_MHz": 0.869}, "O2": {"Vzz_1e21_V_per_m2": 6.53, "asymmetry": 0.4, "isotope": "17O", "quadrupole_coupling_size_MHz": 4.04, "highest_NQR_line_MHz": 1.18}, "O3": {"Vzz_1e21_V_per_m2": 5.72, "asymmetry": 0.66, "isotope": "17O", "quadrupole_coupling_size_MHz": 3.54, "highest_NQR_line_MHz": 0.991}, "O4": {"Vzz_1e21_V_per_m2": 3.59, "asymmetry": 0.68, "isotope": "17O", "quadrupole_coupling_size_MHz": 2.22, "highest_NQR_line_MHz": 0.619}, "O5": {"Vzz_1e21_V_per_m2": -3.41, "asymmetry": 0.51, "isotope": "17O", "quadrupole_coupling_size_MHz": 2.11, "highest_NQR_line_MHz": 0.604}, "O6": {"Vzz_1e21_V_per_m2": 6.78, "asymmetry": 0.2, "isotope": "17O", "quadrupole_coupling_size_MHz": 4.2, "highest_NQR_line_MHz": 1.25}}}, "structure": {"cell": {"a": 5.067, "b": 5.109, "c": 5.426, "alpha": 117.69, "beta": 90.26, "gamma": 118.12}, "sites": [["Mg", "1a", 0, 0, 0], ["Mg", "1a", 0.4868, 0.0056, 0.5094], ["Mn", "1a", 0.2034, 0.4277, 0.633], ["Mo", "1a", 0.6992, 0.4152, 0.1282], ["O", "1a", 0.0787, 0.5165, 0.3435], ["O", "1a", 0.3003, 0.237, 0.8261], ["O", "1a", 0.4054, 0.2361, 0.3294], ["O", "1a", 0.6033, 0.949, 0.8453], ["O", "1a", 0.7729, 0.8578, 0.2989], ["O", "1a", 0.915, 0.5133, 0.8272]], "relaxed_in": "r²SCAN+U (U = 1.7 eV on Mn and 2.7 eV on Mo)", "starting_structure": "a calculated one from the Alexandria database"}, "ground_state": {"method": "r²SCAN+U", "program": "dft", "energy_above_hull_meV_per_atom": 50, "magnetic_order": "ferromagnetic"}, "notes_on_the_results": {"notes": ["By Löwdin's projections, Mn's d orbitals hold 5.04 electrons, and dxy + dx²−y² − (dxz + dyz)/2 − dz² is +0.09, with z along the axis of Vzz. These counts move charge from anions to cations, so they compare only between sites with like neighbours, and to about 0.03 electron. A positive imbalance makes Vzz more positive, but uneven p orbitals, which aren't counted, often outweigh it.", "Where the asymmetry is near 1, Vzz's sign and axis say little.", "The remaining notes are on the crystal's structure and ground state.", "The electrons with a U may settle in several states, and this is the lowest that a search found in this cell."]}, "run_times": {"this_property": ["r²SCAN+U single point with electric field gradients (10 atoms, 384 k-points, spin-polarised): 35 s on 16 vCPUs (AMD EPYC).", "r²SCAN+U single point (10 atoms, 384 k-points, spin-polarised): 69 s on 16 vCPUs (AMD EPYC).", "Together these used 28 vCPU-minutes."]}}